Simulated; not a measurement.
{"material": "amorphous As₄₁Ga₉Si₈Te₄₂", "family": "chalcogenide glasses", "design": {"Ge": 0, "As": 41, "Sb": 0, "Si": 8, "Ga": 9, "chalcogens": {"Te": 100}}, "nominal_atomic_percent": {"As": 41, "Ga": 9, "Si": 8, "Te": 42.0}, "method": "A learned potential (a NEP fitted to r²SCAN-D3) cooled 16 melts of about 400 atoms from 1400 K at 0.5 K/ps in LAMMPS. The melts were cooled under 0.1 GPa, which was then released. The densities and neighbours are the potential's, at 300 K, over the 16 that stayed amorphous. The mean coordination counts an atom's neighbours, which lie within 1.18 times the sum of the covalent radii. The neighbours are counted in the same way. The rest are means over small cells, which the potential quenched faster. r²SCAN-D3 in the DFT code relaxed the atoms without spin, in a cell whose volume the potential had set, and HSE06 was run on the result. A gap lies between a cell's highest filled and lowest empty levels at Γ. The gap without tail states leaves about four orbitals per hundred atoms out of each band. The formation energy is from the elements' crystals, with no correction. The quench is many orders of magnitude faster than any real melt's, and the glass has no hydrogen or pores, so a deposited film may be denser or lighter. This composition may crystallise or unmix when it is really melted. In tests r²SCAN-D3 lowered the potential's resting cells by 20 to 75 meV/atom, so the potential's structures are approximate.", "check_against_measurements": {"summary": "This method's density was compared with 44 bulk chalcogenide glasses. It was 5% low on average and 12% low at worst, and a change between any two was off by 4.4% (root mean square). Between like glasses of one series it did no better than keeping the volume of an atom constant. The error follows the composition, for a reason that is unchecked. Ge–As–Se glasses with at most 25% Ge and at least 60% Se were 6 to 10% too light and GeS₂ 12%, while selenides with 33 to 40% Ge were within 2%, glasses with Ga within about 3%, and tellurides 0 to 5% too light. The number density is the same quantity over the known mean mass, so it has the same errors. No deposited film was compared, and nor was any gap, formation energy or coordination number.", "properties": {"density": {"bar": "met", "least_change_taken_as_resolved": "13%"}, "number density": {"bar": "met", "least_change_taken_as_resolved": "13%"}}}, "density_g_per_cm3": {"mean": 4.945, "standard_error": 0.01}, "atoms_per_nm3": {"mean": 32.076, "standard_error": 0.066}, "mean_coordination": {"mean": 2.848, "standard_error": 0.006}, "formation_energy_ev_per_atom": {"mean": 0.009, "standard_error": 0.003}, "r2scan_gap_ev": {"mean": 0.448, "standard_error": 0.076}, "r2scan_gap_without_tail_states_ev": {"mean": 1.158, "standard_error": 0.032}, "hse06_gap_ev": {"mean": 0.69, "standard_error": 0.11}, "hse06_gap_without_tail_states_ev": {"mean": 1.515, "standard_error": 0.033}, "each_glass_density_g_per_cm3": [4.903, 4.963, 4.944, 5.03, 4.923, 4.921, 5.002, 4.947, 4.938, 4.945, 4.893, 4.991, 4.941, 4.981, 4.895, 4.895], "neighbours": {"As": {"As": {"number": 1.644, "distance_angstrom": 2.511}, "Ga": {"number": 0.108, "distance_angstrom": 2.514}, "Si": {"number": 0.429, "distance_angstrom": 2.401}, "Te": {"number": 0.877, "distance_angstrom": 2.674}}, "Ga": {"As": {"number": 0.493, "distance_angstrom": 2.514}, "Si": {"number": 0.01, "distance_angstrom": 2.409}, "Te": {"number": 3.497, "distance_angstrom": 2.651}}, "Si": {"As": {"number": 2.197, "distance_angstrom": 2.401}, "Ga": {"number": 0.012, "distance_angstrom": 2.409}, "Si": {"number": 0.078, "distance_angstrom": 2.37}, "Te": {"number": 1.713, "distance_angstrom": 2.541}}, "Te": {"As": {"number": 0.856, "distance_angstrom": 2.674}, "Ga": {"number": 0.749, "distance_angstrom": 2.651}, "Si": {"number": 0.326, "distance_angstrom": 2.541}, "Te": {"number": 0.243, "distance_angstrom": 2.905}}}, "small_cells": {"asked": 6, "relaxed": 6, "with_hse06": 6, "whose_relaxation_ended_early": 0, "with_crystalline_order": 0}, "run_times": ["a learned potential's quench at 0.5 K/ps in LAMMPS, 4 melts to a run, 4 runs (400 atoms): 7,656 to 7,746 s each on 4 vCPUs (AMD EPYC).", "a learned potential's quench of 6 small cells in LAMMPS (80 atoms): 247 s on 4 vCPUs (AMD EPYC).", "r²SCAN-D3 relaxation, 6 runs (79 to 81 atoms): 124 to 919 s each on 16 vCPUs (AMD EPYC, Intel Xeon).", "r²SCAN-D3 single point, 6 runs (79 to 81 atoms): 11 to 20 s each on 16 vCPUs (AMD EPYC, Intel Xeon).", "HSE06 single point, 6 runs (79 to 81 atoms): 29 to 77 s each on 16 vCPUs (AMD EPYC, Intel Xeon)."]}